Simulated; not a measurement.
{"material": "amorphous SiO₂/largely crystalline HfO₂ with an oxide layer of 50% Be and 50% Ce", "family": "dipole layers between amorphous silica and largely crystalline hafnia", "design": {"dopant": "Be", "codopant": "Ce", "share": 50}, "added_cations_1e14_per_cm2": {"Be": 3.63, "Ce": 3.63}, "method": "Learned potentials made this structure. NEP89 quenched the two films, and PET-MAD relaxed them, and then, with every mass set to 25 u, melted the middle of the stack at 5000 K, held it at 3200 K for 4.5 ps, cooled it to 1400 K in 9 ps and then to 100 K, and relaxed it. r²SCAN at 500 eV (PAW, Γ point, dipole correction) then relaxed it for up to 12 steps, towards 0.12 eV/Å. Atoms tagged 0 stayed where the potentials put them, and those tagged 2 moved as one body. The undoped stacks' and crystalline oxides' values were calculated beforehand in the DFT code, with the same PAW files. A threshold shift is the vacuum step of a blank, which is the same stack with a layer of HfO₂, less this stack's.", "check_against_measurements": "This method missed its check: for six elements, differences between mean shifts were 0.32 V off, where 0.25 was allowed and predicting no change gives 0.44. That supports a large change's direction, and not its size. The other quantities are unchecked. No measured shift was compared for Be. No measured shift was compared for Ce.", "limits": "There is no silicon channel, gate metal or fixed charge, and the layer was put at the interface by hand. The potentials have no explicit long-range electrostatics. PET-MAD's energies favour large dipoles more than r²SCAN's do, so it probably exaggerates differences between layers. The slab's free faces can set its gap. The melt's height is fixed by an assumed volume for each oxide, which the added thickness mostly repeats.", "note": "This is one small glass. Its step scatters from glass to glass by 0.6 to 1.2 V, depending on the layer, so only the mean of many is a prediction. A state's shares are as the DFT code divides it among the atoms, and another division would give other shares.", "zero_of_the_shifts": "The blank only adds HfO₂ to HfO₂, which should shift nothing, yet its vacuum step lies 0.26 ± 0.05 V from that of the stack with no layer, for an unknown cause. So the zero of these shifts is unsure by about that much, and those from the blank were mostly more negative than the measured ones.", "threshold_shift_of_all_cells_V": {"mean": -0.338, "standard_error": 0.061, "cells": 125, "mean_from_the_stack_with_no_layer": -0.088}, "r2SCAN": {"vacuum_step_hafnia_less_silica_eV": -1.075, "slab_gap_eV": 1.36, "highest_filled_state_shares": {"O": 0.92, "Si": 0.0, "Hf": 0.04, "Be": 0.02, "Ce": 0.02}, "lowest_empty_state_shares": {"O": 0.04, "Si": 0.0, "Hf": 0.0, "Be": 0.0, "Ce": 0.96}, "threshold_shift_V": -0.533, "largest_force_left_eV_per_angstrom": 0.113, "dopants": {"Be": {"effective_coordination_number": 3.19, "oxygen_bond_angstrom": 1.557, "share_of_its_oxygens_on_Si": 0.36, "share_of_its_oxygens_on_Hf": 0.45}, "Ce": {"effective_coordination_number": 4.84, "oxygen_bond_angstrom": 2.22, "share_of_its_oxygens_on_Si": 0.29, "share_of_its_oxygens_on_Hf": 0.71}}, "Si_O_Si_bridges": 44, "oxygens_on_one_Si": 9, "O_O_bonds": 0}, "structure_from_the_learned_potentials": {"cell_angstrom": [10.5, 10.5, 28.0], "elements": "O O O Si O Si O Si O O O Si Si O Si O Si O O Si O O O Si Si O O O Si Si O Si O Si O Si O Si O Si O O Si O Si O O O O Si O O O O O O O O O O Si O Si O Si O O O O O Si O Hf Hf O Hf O O O O O O Hf O Hf Hf O Hf O Hf O O O O O Hf Hf Hf O O Hf O Hf O O O O Hf Hf O O O Hf O O O Hf O O Hf O O O Hf O O O O O O Hf O Hf O O O Hf O O Hf O O Hf O O O O O O O Be Ce O Ce Ce Ce O Be O Be Be O O O", "tags": "11101001101000111110100100000011100101010110010010110101001111001000111022211212212212111122111211121212112121212212112221222121211121221212122111111111111111111111", "positions_angstrom": [[2.681, 5.711, 9.823], [5.574, 3.835, 15.679], [4.902, 0.621, 9.832], [3.048, 6.274, 8.348], [5.767, 5.713, 9.548], [3.704, 4.766, 5.883], [3.866, 1.414, 7.394], [5.525, 1.779, 10.828], [1.388, 10.052, 12.01], [5.513, 8.206, 5.269], [2.802, 2.919, 13.582], [8.765, 9.824, 6.201], [5.03, 0.634, 8.21], [2.208, 0.648, 5.445], [2.557, 9.31, 11.119], [6.248, 8.674, 12.786], [5.628, 7.184, 8.91], [9.984, 8.205, 12.307], [8.502, 1.275, 9.637], [8.962, 6.721, 6.392], [6.54, 4.986, 11.957], [8.94, 5.704, 7.672], [10.147, 10.12, 5.357], [2.869, 6.239, 11.378], [7.987, 1.631, 8.188], [7.657, 6.452, 5.422], [0.04, 3.918, 8.829], [5.44, 9.821, 7.319], [5.764, 9.775, 5.712], [8.961, 4.293, 8.469], [3.307, 9.818, 14.805], [5.266, 8.336, 11.576], [0.769, 1.443, 9.169], [3.611, 1.467, 5.793], [2.461, 5.691, 5.28], [2.403, 8.618, 15.415], [8.666, 0.412, 7.391], [8.585, 1.462, 11.22], [1.766, 6.825, 7.527], [1.015, 10.338, 9.002], [6.324, 6.992, 7.466], [8.062, 4.446, 9.811], [3.106, 3.156, 11.972], [6.371, 1.542, 8.261], [6.106, 6.777, 5.86], [9.223, 0.204, 12.009], [8.414, 3.063, 7.539], [5.112, 5.533, 5.457], [2.467, 9.966, 9.633], [1.471, 6.856, 5.918], [6.023, 8.235, 10.102], [10.411, 9.552, 9.929], [4.819, 0.511, 5.117], [2.196, 7.75, 11.112], [8.879, 8.308, 6.797], [5.748, 3.215, 10.113], [3.632, 4.993, 7.504], [3.628, 3.132, 5.471], [4.473, 6.861, 11.755], [9.779, 2.629, 11.194], [10.346, 9.585, 11.586], [1.236, 0.937, 15.148], [1.202, 9.896, 5.863], [1.726, 8.403, 5.384], [6.542, 4.588, 10.368], [1.096, 9.805, 7.468], [4.09, 7.516, 8.547], [7.354, 10.024, 5.384], [7.648, 3.302, 13.738], [1.838, 3.076, 10.939], [0.481, 2.796, 10.042], [10.402, 6.494, 5.651], [4.105, 9.433, 22.449], [9.362, 9.428, 22.461], [5.252, 0.68, 22.883], [3.051, 9.54, 18.816], [1.626, 4.256, 19.107], [0.326, 2.428, 21.065], [3.248, 2.554, 16.496], [5.578, 5.932, 21.064], [5.248, 4.183, 22.878], [4.219, 0.66, 18.397], [4.101, 5.93, 22.449], [8.108, 2.428, 20.878], [3.193, 1.379, 14.912], [1.443, 0.68, 21.347], [6.923, 4.207, 19.248], [0.389, 7.737, 17.498], [4.242, 7.859, 18.745], [8.389, 5.981, 18.777], [0.329, 9.43, 21.066], [8.103, 5.932, 20.878], [1.77, 0.612, 19.22], [1.742, 5.989, 17.255], [4.397, 5.896, 17.154], [1.438, 7.679, 21.343], [5.633, 4.274, 17.584], [2.646, 2.384, 18.526], [6.969, 7.673, 19.226], [2.812, 0.685, 22.822], [7.015, 2.473, 15.313], [0.005, 7.674, 22.876], [3.058, 5.929, 18.742], [5.248, 7.68, 22.88], [6.369, 2.249, 17.565], [6.852, 0.612, 19.297], [8.066, 0.68, 22.84], [5.812, 7.563, 17.497], [4.102, 2.43, 22.451], [6.814, 9.342, 17.209], [2.851, 5.926, 20.86], [9.69, 6.12, 17.09], [1.439, 4.178, 21.344], [2.857, 9.441, 20.862], [5.353, 1.151, 14.837], [5.583, 9.433, 21.07], [8.162, 2.496, 18.683], [6.959, 5.898, 17.346], [2.808, 4.181, 22.818], [9.36, 2.426, 22.461], [0.323, 5.927, 21.061], [9.468, 7.751, 19.008], [8.063, 7.681, 22.835], [6.693, 4.181, 21.36], [0.005, 4.177, 22.879], [6.96, 1.486, 11.609], [2.855, 2.428, 20.86], [9.238, 0.817, 18.504], [2.809, 7.682, 22.812], [5.728, 7.824, 15.453], [8.268, 9.476, 18.663], [0.879, 2.445, 17.472], [9.357, 5.926, 22.46], [8.017, 0.598, 15.13], [8.062, 4.179, 22.834], [8.112, 9.438, 20.879], [0.342, 4.389, 17.325], [0.009, 0.677, 22.882], [1.676, 7.714, 19.204], [6.697, 0.681, 21.364], [8.838, 5.631, 13.321], [5.582, 2.43, 21.071], [6.692, 7.681, 21.361], [4.776, 5.658, 13.998], [4.055, 3.986, 18.795], [0.98, 4.602, 15.287], [9.678, 9.312, 17.068], [3.814, 4.616, 11.776], [3.229, 7.266, 15.047], [4.069, 9.438, 11.669], [5.715, 1.045, 18.344], [3.032, 4.848, 15.086], [2.218, 9.001, 17.029], [10.091, 0.906, 16.331], [0.027, 6.566, 13.611], [6.422, 9.751, 14.712], [4.255, 2.003, 11.815], [4.71, 7.014, 14.682], [8.733, 2.834, 16.632], [5.056, 5.436, 12.486], [7.706, 4.627, 13.048], [9.413, 4.182, 18.82], [0.85, 8.104, 15.214], [1.892, 5.83, 12.669]]}, "structure_after_r2SCAN": {"cell_angstrom": [10.5, 10.5, 28.0], "elements": "O O O Si O Si O Si O O O Si Si O Si O Si O O Si O O O Si Si O O O Si Si O Si O Si O Si O Si O Si O O Si O Si O O O O Si O O O O O O O O O O Si O Si O Si O O O O O Si O Hf Hf O Hf O O O O O O Hf O Hf Hf O Hf O Hf O O O O O Hf Hf Hf O O Hf O Hf O O O O Hf Hf O O O Hf O O O Hf O O Hf O O O Hf O O O O O O Hf O Hf O O O Hf O O Hf O O Hf O O O O O O O Be Ce O Ce Ce Ce O Be O Be Be O O O", "tags": "11101001101000111110100100000011100101010110010010110101001111001000111022211212212212111122111211121212112121212212112221222121211121221212122111111111111111111111", "positions_angstrom": [[2.619, 5.744, 9.809], [5.514, 3.967, 15.411], [4.878, 0.627, 9.825], [3.048, 6.274, 8.348], [5.756, 5.723, 9.524], [3.704, 4.766, 5.883], [3.866, 1.414, 7.394], [5.513, 1.796, 10.798], [1.317, 10.048, 11.993], [5.513, 8.206, 5.269], [2.732, 2.986, 13.482], [8.765, 9.824, 6.201], [5.03, 0.634, 8.21], [2.208, 0.648, 5.445], [2.503, 9.295, 11.138], [6.255, 8.678, 12.69], [5.628, 7.194, 8.895], [9.836, 8.233, 12.172], [8.518, 1.33, 9.638], [8.962, 6.721, 6.392], [6.505, 5.03, 11.925], [8.94, 5.704, 7.672], [10.147, 10.12, 5.357], [2.846, 6.232, 11.361], [7.987, 1.631, 8.188], [7.657, 6.452, 5.422], [0.04, 3.918, 8.829], [5.44, 9.821, 7.319], [5.764, 9.775, 5.712], [8.961, 4.293, 8.469], [3.094, 9.935, 14.566], [5.247, 8.364, 11.5], [0.783, 1.449, 9.15], [3.611, 1.467, 5.793], [2.461, 5.691, 5.28], [2.144, 8.781, 15.176], [8.666, 0.412, 7.391], [8.576, 1.524, 11.219], [1.766, 6.825, 7.527], [1.0, 10.344, 8.989], [6.324, 6.992, 7.466], [8.059, 4.452, 9.814], [3.107, 3.193, 11.892], [6.371, 1.542, 8.261], [6.106, 6.777, 5.86], [9.203, 0.262, 12.005], [8.414, 3.063, 7.539], [5.112, 5.533, 5.457], [2.428, 9.919, 9.641], [1.471, 6.856, 5.918], [6.024, 8.28, 10.046], [10.354, 9.597, 9.885], [4.819, 0.511, 5.117], [2.119, 7.737, 11.213], [8.879, 8.308, 6.797], [5.739, 3.23, 10.086], [3.632, 4.993, 7.504], [3.628, 3.132, 5.471], [4.454, 6.89, 11.649], [9.8, 2.662, 11.189], [10.275, 9.623, 11.53], [1.172, 1.08, 15.057], [1.202, 9.896, 5.863], [1.726, 8.403, 5.384], [6.529, 4.604, 10.343], [1.096, 9.805, 7.468], [4.09, 7.516, 8.547], [7.354, 10.024, 5.384], [7.679, 3.286, 13.54], [1.856, 3.099, 10.864], [0.484, 2.801, 10.014], [10.402, 6.494, 5.651], [3.871, 9.593, 22.207], [9.128, 9.588, 22.219], [5.018, 0.84, 22.641], [2.818, 9.7, 18.579], [1.402, 4.424, 18.882], [0.092, 2.588, 20.822], [3.138, 2.785, 16.301], [5.343, 6.092, 20.822], [5.014, 4.343, 22.636], [4.013, 0.79, 18.112], [3.867, 6.089, 22.206], [7.874, 2.588, 20.636], [3.135, 1.479, 14.796], [1.209, 0.84, 21.104], [6.69, 4.378, 18.994], [0.164, 7.88, 17.283], [4.013, 8.012, 18.509], [8.15, 6.136, 18.544], [0.094, 9.59, 20.824], [7.869, 6.092, 20.635], [1.557, 0.775, 18.963], [1.52, 6.131, 17.015], [4.177, 6.04, 16.895], [1.204, 7.839, 21.1], [5.419, 4.418, 17.32], [2.454, 2.564, 18.315], [6.744, 7.833, 18.991], [2.578, 0.845, 22.579], [6.915, 2.576, 15.13], [-0.229, 7.834, 22.634], [2.836, 6.094, 18.502], [5.013, 7.84, 22.637], [6.172, 2.394, 17.347], [6.622, 0.73, 19.048], [7.832, 0.84, 22.597], [5.58, 7.706, 17.279], [3.868, 2.589, 22.208], [6.685, 9.441, 16.947], [2.617, 6.086, 20.617], [9.461, 6.274, 16.869], [1.205, 4.338, 21.101], [2.622, 9.601, 20.619], [5.276, 1.195, 14.728], [5.349, 9.593, 20.827], [7.947, 2.651, 18.477], [6.73, 6.059, 17.093], [2.574, 4.341, 22.575], [9.126, 2.586, 22.218], [0.089, 6.087, 20.818], [9.252, 7.89, 18.796], [7.828, 7.84, 22.592], [6.459, 4.34, 21.118], [-0.229, 4.337, 22.636], [6.939, 1.486, 11.575], [2.621, 2.588, 20.618], [9.038, 0.983, 18.324], [2.575, 7.842, 22.569], [5.338, 8.077, 15.288], [8.078, 9.629, 18.457], [0.719, 2.634, 17.235], [9.123, 6.086, 22.218], [7.956, 0.717, 14.982], [7.828, 4.339, 22.592], [7.878, 9.598, 20.636], [0.107, 4.549, 17.126], [-0.225, 0.837, 22.639], [1.455, 7.877, 18.963], [6.463, 0.841, 21.121], [8.731, 5.718, 13.309], [5.348, 2.59, 20.828], [6.458, 7.841, 21.119], [4.626, 5.827, 13.903], [3.843, 4.169, 18.568], [0.769, 4.742, 15.061], [9.506, 9.488, 16.894], [3.827, 4.643, 11.71], [2.891, 7.388, 14.761], [4.031, 9.438, 11.646], [5.507, 1.179, 18.084], [2.828, 4.973, 14.864], [1.997, 9.131, 16.792], [9.97, 1.062, 16.167], [-0.048, 6.641, 13.456], [6.412, 9.828, 14.574], [4.249, 2.032, 11.795], [4.396, 7.2, 14.506], [8.571, 2.984, 16.448], [5.032, 5.503, 12.432], [7.672, 4.669, 12.974], [9.191, 4.343, 18.614], [0.573, 8.31, 14.984], [1.871, 5.737, 12.624]]}, "run_times": ["melt and quench of 2 cells with the learned potential PET-MAD, 64 runs (164 atoms): 2,115 to 5,025 s each on 4 vCPUs (AMD EPYC, Intel Xeon).", "r²SCAN relaxation, 128 runs (164 atoms): 393 to 2,494 s each on 16 vCPUs (AMD EPYC, Intel Xeon).", "HSE06 single point, 4 runs (164 atoms): 397 to 763 s each on 16 vCPUs (AMD EPYC)."]}